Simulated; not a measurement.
{"formula": "Sr7CaPd2O12", "space_group": "R32", "property": "piezoelectric response", "method": {"name": "r²SCAN, from the Berry phases and stresses of strained cells, the Born charges and the vibrations at Γ, at 0 K", "program": "dft", "known_error": "In our tests of r²SCAN on three crystals like wurtzite, d₃₃ was 2 to 20% from the measured one, and a soft crystal's coefficients, or those whose electrons' and atoms' parts largely cancel, can be much further off."}, "notes": ["The coefficients are the independent ones of one domain, in Voigt's notation, with x along a and y in the plane of a and b. e is for a held strain, and d for a free crystal. Both change sign in the inverted crystal.", "The remaining notes are on the crystal's structure and ground state.", "In our tests on compounds of Rh, Ir, Pd, Pt or Au with oxygen or a halogen, the gap in r²SCAN was typically 30 to 50% narrower than HSE06's, which may itself be too wide."], "caution": "Some of these results are doubtful; see the notes after them.", "values": {"largest_longitudinal_e_C_per_m2": 0.02, "largest_longitudinal_d_pC_per_N": 0.2, "largest_shear_d_pC_per_N": 0.3, "size_of_hydrostatic_d_pC_per_N": 0.0, "largest_longitudinal_g_mV_m_per_N": 1.2, "largest_thickness_coupling_k2_percent": 0.0, "largest_shear_thickness_coupling_k2_percent": 0.0, "largest_clamped_film_e31f_C_per_m2": 0.03, "largest_harvesting_figure_GPa": 0.01, "e_C_per_m2": {"e11": 0.02, "e14": 0.01}, "d_pC_per_N": {"d11": 0.2, "d14": 0.1}, "elastic_constants_GPa": {"C11": 174, "C12": 70.4, "C13": 64.1, "C33": 227, "C44": 63.9, "C14": 5.8}}, "structure": {"cell": {"a": 9.721, "c": 11.686}, "sites": [["Sr", "3a", 0, 0, 0], ["Sr", "9d", 0.3686, 0, 0], ["Sr", "9e", 0.6336, 0, 0.5], ["Ca", "3b", 0, 0, 0.5], ["Pd", "6c", 0, 0, 0.2536], ["O", "18f", 0.0255, 0.1833, 0.1518], ["O", "18f", 0.0254, 0.8445, 0.643]], "relaxed_in": "r²SCAN", "starting_structure": "a guess, made by putting other elements into another crystal's structure, and relaxing or resizing it with learned potentials"}, "ground_state": {"method": "r²SCAN", "program": "dft", "energy_above_hull_meV_per_atom": 0, "magnetic_order": "none"}, "notes_on_the_results": {"notes": ["The longitudinal e is largest in size along a, at +0.02 C/m². Of that, 0.00 comes from the electrons with the atoms held, and +0.02 from the atoms' shifts.", "A plate's most nearly longitudinal thickness vibration has a coupling k² of under 0.1%, however the plate is cut. A shear thickness vibration's k² is under 0.1% in any cut.", "In a film that its substrate holds in the plane, the transverse coefficient e₃₁,f, which is the charge on its faces for a stretch in the plane, is up to 0.03 C/m² in size, with the film's normal along a. The harvesting figure e₃₁,f²/ε is under 0.1 GPa.", "In size, the largest longitudinal d is 0.2 pC/N, along a. The largest voltage coefficient g of a plate with electrodes on its faces, which is d over the free crystal's permittivity, both along its normal, is 1.2 mV m/N, along a. The largest shear coefficient of any cut is 0.3 pC/N in size, with the field along (x, y, z) = (0.00, 0.99, 0.16), and the shear in a plane that contains the field. The crystal isn't polar, so an equal pressure on all sides gives no polarisation.", "No total e here reaches 0.1 C/m², and two programs' values can differ by 0.02 C/m², so e and the figures that follow from it are rough."]}, "run_times": {"this_property": ["r²SCAN DFPT Γ-point phonons, permittivity and Born charges with their ground state (22 atoms, 54 k-points, further k-points of its own for the field's response): 92 s on 16 vCPUs (AMD EPYC).", "r²SCAN single point with Berry-phase polarisation, 5 runs (22 atoms, 4×4×4 k-mesh): 22 to 42 s each on 4 vCPUs (AMD EPYC), summing to 2.6 min.", "Together these used 35 vCPU-minutes."]}}